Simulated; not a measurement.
{"formula": "Zr3Ni6Si2", "space_group": "Im-3m", "property": "relaxed structure and formation energy", "method": {"name": "r²SCAN", "program": "dft", "known_error": "On magnetic metals in our tests, it missed measured formation enthalpies by 0.08 eV per atom and volumes by 2% on average. Its competing phases and elements may have used any of our builds. Put on one zero, their energies agreed within 0.13 meV per atom in nine of ten, but about one magnetic run in fifty ended in another state."}, "notes": ["A learned potential took the relaxation's first steps, and DFT finished it. No distortion of lower symmetry was looked for, except any that an order of spins or orbitals brings, so the crystal may be unstable against one.", "The hull is built from a list of measured and predicted phases of these elements, in the same method. Most of those were relaxed by a learned potential and then loosely by DFT, which in a few left the potential's cell as it was.", "In our tests the cohesive energies of 22 transition metals missed by 0.4 eV per atom on average, and a compound carries its elements' errors in proportion.", "The states at the Fermi level are averaged over about 0.1 eV.", "The formation energy is relative to ω-Zr (lower in r²SCAN than its usual form), ferromagnetic fcc Ni and diamond Si.", "Our list of phases has no other structure of this formula, so none was compared."], "caution": "Some of these results are doubtful; see the notes after them.", "structure": {"cell": {"a": 8.435}, "sites": [["Zr", "12e", 0.2809, 0, 0], ["Ni", "24h", 0, 0.3357, 0.3357], ["Si", "8c", 0.25, 0.25, 0.25]], "relaxed_in": "r²SCAN", "before_relaxation": {"source": "a calculated one from the Alexandria database", "space_group": "Im-3m", "cell": {"a": 8.5}, "sites": [["Zr", "12e", 0.2787, 0, 0], ["Ni", "24h", 0, 0.3359, 0.3359], ["Si", "8c", 0.25, 0.25, 0.25]]}}, "values": {"formation_energy_eV_per_atom": -0.698, "energy_above_hull_meV_per_atom": 10, "cohesive_energy_eV_per_atom": 5.64, "band_gap_eV": 0.0, "states_at_fermi_level_per_eV_per_atom": 0.78, "unenhanced_sommerfeld_coefficient_mJ_per_K2_per_mol_of_atoms": 1.84, "density_g_per_cm3": 7.55, "volume_Å3_per_atom": 13.64, "magnetic_order": "ferromagnetic", "kind_of_order_is_decided_in_this_method": false, "net_moment_μB_per_formula_unit": 0.88, "dimensions_of_bonding": 3, "is_polar": false, "nearest_neighbours_Å": {"Ni–Si": 2.34, "Zr–Ni": 2.69}, "neighbours": {"Zr": "8 Ni (4 at 2.69 and 4 at 2.87 Å), 4 Si at 2.99 Å and 4 Zr at 3.35 Å", "Ni": "2 Si at 2.34 Å, 6 Ni (4 at 2.44 and 2 at 2.77 Å) and 4 Zr (2 at 2.69 and 2 at 2.87 Å)", "Si": "6 Ni at 2.34 Å and 6 Zr at 2.99 Å [icosahedron]"}, "lowest_mixture_of_other_formulas": [{"formula": "ZrNi3", "space_group": "P6_3/mmc", "share_of_atoms": 0.394, "formation_energy_eV_per_atom": -0.441, "structure_is_from": "the Materials Project"}, {"formula": "ZrNiSi", "space_group": "Pnma", "share_of_atoms": 0.386, "formation_energy_eV_per_atom": -0.936, "structure_is_from": "the Materials Project"}, {"formula": "Zr6Ni16Si7", "space_group": "Fm-3m", "share_of_atoms": 0.22, "formation_energy_eV_per_atom": -0.787, "structure_is_from": "the Materials Project"}], "energy_above_that_mixture_meV_per_atom": 10}, "notes_on_the_results": {"notes": ["The relaxed crystal is itself among the listed phases, one from Alexandria.", "The magnetic order is undecided, since the lowest states are too close to rank with confidence. DFT often gives a metal weak moments that the real one lacks, so this one's may not be real."]}, "run_times": {"relaxation_and_ground_state": ["The learned potential PET-OMat, first guess at the structure, which DFT may not use (22 atoms): 10 s on 4 vCPUs (AMD EPYC).", "r²SCAN single point, 7 runs (22 atoms): from 18 s (5×5×5 k-mesh, light settings) to 36 s (7×7×7 k-mesh) on 4 vCPUs (Intel Xeon), summing to 3.1 min.", "r²SCAN single point, 7 runs (spin-polarised): from 17 s to 78 s (both of those: 22 atoms, 5×5×5 k-mesh, light settings) on 16 vCPUs (Intel Xeon), summing to 4.8 min.", "r²SCAN relaxation, 2 runs (22 atoms, 5×5×5 k-mesh): 13 s (4 steps) and 29 s (spin-polarised, 6 steps) on 16 vCPUs (Intel Xeon).", "r²SCAN single point with band energies (22 atoms, 7×7×7 k-mesh, bands at 47 k-points, spin-polarised): 41 s on 16 vCPUs (Intel Xeon).", "Together these used 1.9 vCPU-hours."]}}